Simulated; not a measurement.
{"formula": "Y3RhGa3Sn2", "space_group": "P-62m", "property": "Mössbauer parameters", "of": {"nucleus": "119Sn"}, "method": {"name": "r²SCAN", "program": "dft", "known_error": "In our tests its isomer shifts missed 27 measured ones by 0.12 mm/s on average, and its splittings were typically a quarter off, and too large for tin(II)."}, "notes": ["The parameters are for atoms at rest. Velocities are for the γ ray of 23.87 keV. The splitting has the sign of eQVzz, for the excited level's tabulated quadrupole moment Q of −132 mb (Stone, IAEA, INDC(NDS)-0833, 2021).", "The isomer shift is against CaSnO₃ or SnO₂, from the density at the nucleus by a straight line that is fitted to the measured shifts of 27 sites. How well it ranks similar crystals hasn't been tested.", "Spin–orbit coupling is left out, which can move the gradients at and beside Sn. In our tests it moved some heavy elements' by next to nothing, and Bi's in Bi₂Se₃ by over half."], "structure": {"cell": {"a": 7.241, "c": 4.32}, "sites": [["Y", "3f", 0.3893, 0, 0], ["Rh", "1a", 0, 0, 0], ["Ga", "3g", 0.7795, 0, 0.5], ["Sn", "2d", "1/3", "2/3", 0.5]], "relaxed_in": "r²SCAN", "starting_structure": "a calculated one from the Alexandria database"}, "values": {"sites": {"Sn": {"isomer_shift_mm_per_s": 1.83, "quadrupole_splitting_mm_per_s": 1.45, "Vzz_1e21_V_per_m2": -17.5, "asymmetry": 0, "Vzz_axis": "along c"}}}, "ground_state": {"method": "r²SCAN", "program": "dft", "energy_above_hull_meV_per_atom": 44, "magnetic_order": "none"}, "notes_on_the_results": {"notes": ["By Löwdin's projections, Sn's valence shell holds 1.25 s and 3.03 p electrons, of which the p orbital along the axis of Vzz holds 1.16 electrons, and the two across it 0.93 each on average. These counts move charge from anions to cations, so they compare only between sites with like neighbours, and to about 0.03 electron. In our tests such counts followed large changes of a gradient, but not always those of about 10%. In a few test crystals an s electron was worth about +3.6 mm/s of shift, and a p electron −0.4."]}, "run_times": {"this_property": ["r²SCAN single point with electric field gradients (9 atoms, 2,736 k-points): 24 s on 16 vCPUs (AMD EPYC).", "r²SCAN single point with electric field gradients (9 atoms, 1,215 k-points): 41 s on 4 vCPUs (AMD EPYC).", "r²SCAN single point (9 atoms, 588 k-points): 39 s on 4 vCPUs (AMD EPYC).", "Together these used 12 vCPU-minutes."]}}